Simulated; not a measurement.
{"formula": "Pb2SCl2", "space_group": "P-3m1", "property": "spin–orbit splittings at the band edges", "method": {"name": "r²SCAN with spin–orbit coupling", "program": "dft", "known_error": "In our tests on 11 semiconductors with no atom heavier than tellurium, r²SCAN's split-off energies were typically 5% under the measured ones (in Carrier and Wei, arXiv:cond-mat/0403409), while its gaps are usually too narrow, and its spin splittings have had only one test against measurement (Sakano et al., arXiv:1205.3005)."}, "notes": ["The bands, and so the gap, were made self-consistent with spin–orbit coupling, with no atom moved.", "The crystal has an inversion, which with time reversal keeps every level twofold, so no band's spins are split.", "The remaining notes are on the crystal's structure and ground state.", "Without spin–orbit coupling, the gap in r²SCAN+rVV10 of a compound of Pb, Bi or Po can be far wider than the real one, as it is in PbTe and Bi₂Te₃.", "With spin–orbit coupling a gap in r²SCAN+rVV10 is usually too narrow, so it needn't be nearer the real one than the gap without."], "caution": "The crystal's structure or ground state is in some doubt; see the notes after the results.", "values": {"r²SCAN_gap_without_the_coupling_eV": 1.97, "r²SCAN_gap_with_the_coupling_eV": 1.49, "valence_top_at": "Γ", "conduction_bottom_at": "Γ", "valence_spin_splitting_meV": 0, "valence_spin_splitting_coefficient_α_eV_Å": 0, "conduction_spin_splitting_meV": 0, "conduction_spin_splitting_coefficient_α_eV_Å": 0}, "structure": {"cell": {"a": 4.29, "c": 8.957}, "sites": [["Pb", "2d", "1/3", "2/3", 0.1892], ["S", "1a", 0, 0, 0], ["Cl", "2d", "1/3", "2/3", 0.6443]], "relaxed_in": "r²SCAN+rVV10", "starting_structure": "a calculated one from the Alexandria database"}, "ground_state": {"method": "r²SCAN+rVV10", "program": "dft", "energy_above_hull_meV_per_atom": 65, "magnetic_order": "none"}, "notes_on_the_results": {"notes": ["Without the coupling, neither edge is a threefold level that lies clear of the other bands, so no split-off energy is given.", "The remaining notes are on the crystal's structure and ground state.", "The crystal's relaxation moved far from the starting structure.", "The crystal's relaxation began in space group C2/m with 5 atoms in the primitive cell, and ended within 0.03 Å of the higher symmetry of space group P-3m1."]}, "run_times": {"this_property": ["r²SCAN single point, 2 runs (5 atoms): 5 s (64 k-points) and 11 s (288 k-points) on 4 vCPUs (Intel Xeon).", "r²SCAN single point with band energies, 2 runs (5 atoms, 64 k-points): 7 s (bands at 5 k-points) and 19 s (bands at 127 k-points) on 4 vCPUs (Intel Xeon).", "r²SCAN+SOC single point with band energies (5 atoms, 64 k-points, with a search for the band edges over many further k-points): 13 s on 16 vCPUs (Intel Xeon).", "Together these used 6.3 vCPU-minutes."]}}